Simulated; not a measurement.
{"property": "formation energy and charge levels of a defect in a 2D semiconductor or insulator", "host": "monolayer ZrSe₂ (1T)", "formula": "ZrSe2", "defect": "an adatom of In", "symbol": "In_ad", "series": ["Adatoms on monolayer ZrSe₂, with what is put in changing", "Monolayers with In as an adatom, with the host changing"], "method": "Plane-wave PAW DFT in our DFT code, on a free-standing monolayer that repeats only in its plane, with no symmetry and no vibrations. r²SCAN+rVV10 made 82 rough relaxations in a cell of 36 sites at one k-point, from different sites, remade bonds, random moves and net spins, and from the lowest neutral shapes among 120 relaxations in the learned potential PET-MAD and in another. r²SCAN+rVV10 relaxed the lowest few at each charge in the main cell of 108 sites at Γ, and HSE06, which has no dispersion here, relaxed the lowest few of those, and each charge's shape at the next. r²SCAN+rVV10 also tried HSE06's lowest. rev-vdW-DF2 relaxed only r²SCAN+rVV10's lowest, or failing that HSE06's. Each of these three functionals has its own lattice, which is held. Forces were brought under 0.025 eV/Å. The charges from −2 to +2 were tried. The screened hybrid is a single point on HSE06's structure. It is r²SCAN with a share of exact exchange that follows the sheet's calculated screening, from 7% at short range to 100% at long range. Spin–orbit coupling is only in the values that name it, which are single points with any moment along the normal. Each listed charge's lowest state in the main cell was tested by our DFT code's search for lower electronic states. A charged cell is corrected to a lone defect by our own form of the dielectric-slab correction (after Komsa and others, Phys. Rev. X 4, 031044), with r²SCAN+rVV10's static polarisabilities and the far atoms' potentials.", "lab_check_and_known_error": "This kind missed its lab check for levels, sites and ionisation energies, and passed it for the type of doping. The levels were measured by tunnelling in Mo and W dichalcogenides on substrates, while these sheets are free, and are themselves uncertain by 0.1 to 0.35 eV. With spin–orbit shifts added, HSE06's one-electron levels missed 21 measured depths by 0.30 eV on average (14% of the gap, against a mark of 10%), mostly by being shallower, and ordered 87% of clearly different pairs rightly. Its charge transition levels missed 12 by 0.29 eV (15%), the screened hybrid's by 0.27 (14%), and both ordered only 55% rightly. HSE06 had the measured type of doping in 24 of 26 cases, and the site, shape or spin in 10 of 14, some of them measured on thicker crystals, and two hosts' ionisation energies missed by 3% on average. Before doubtful measurements were set aside those were 25 of 29, 10 of 15 and, for three hosts, 6%. No formation energy was checked against a measurement. In r²SCAN+rVV10, and mostly in Mo and W dichalcogenides, a cell about twice as large moved formation energies and levels by 0.02 eV on average (under 1% of the mean energy or gap), though a shallow carrier's can move by 0.2. In that functional VASP repeated 49 formation energies to 0.02 eV on average (0.7% of their mean size), and 99 levels to under 0.01 eV (0.3% of the gap). In 59 cases from across this kind, a search with three times the starts found an HSE06 state that was over 0.1 eV lower (4% of a typical gap) at 10 of 195 charges, by up to 0.85 eV, though at none in a Mo or W dichalcogenide.", "definitions": "A defect counts as named while its guests stay near their sites and no other atom leaves its own by most of a bond. Other defects of the same atoms, such as swaps, weren't searched in full. Charge transition levels are thermodynamic, between the lowest shapes and spins found at each charge, and include the weakly screened energy of charging a sheet in vacuum. Of the band gaps, only the screened hybrid's and G₀W₀'s have that energy too, so a level just beyond another method's edge (a negative depth) can be inside a free sheet's gap. The screened hybrid's depths can be a few tenths of an eV too large, as its gap is mostly wider than G₀W₀'s and lacks spin–orbit coupling. A substrate or a dielectric would narrow the gap, and make donors and acceptors shallower. A carrier spreads over the cell if its mean weight on the outer half of the atoms is over 60% of that on all. A charge that is only such a carrier isn't counted, and a method that doesn't hold a charge has no value for its levels. A defect that is positive at mid-gap acts as a donor, and one that is negative as an acceptor, while a neutral one may still be a deep trap. There two charges are given where a level lies within 0.1 eV, and a neutral defect's spread carrier counts as given up. The screening length is 2π times the in-plane polarisability. One-electron levels are Kohn–Sham eigenvalues above that method's valence band, aligned by the far atoms with no charge correction. They're among the ten bands on either side of the last filled one, less those that spread over the cell. Without spin or spin–orbit coupling each holds two electrons. HSE06's solid reservoirs have r²SCAN+rVV10's cells, which are scaled to its own minimum unless they hold layers, chains or molecules. In a limit that is rich in one of the host's elements, the monolayer sets the other's, and no further compound is considered. A method in which the monolayer is unstable against its elements has no such limits. Heights count from the bent sheet, and nearest atoms are in Å from the defect's middle, with z along the normal. Moments are Hirshfeld's. A small v is a vacancy.", "notes": ["At the charge +2, r²SCAN+rVV10 didn't hold a further hole at the defect.", "At the charge -1, r²SCAN+rVV10 didn't hold a further electron at the defect.", "At the charge -2, r²SCAN+rVV10 didn't hold a further electron at the defect."], "host_values": {"lattice_constants_Å": {"HSE06": [3.792], "r²SCAN+rVV10": [3.793], "rev-vdW-DF2": [3.777]}, "bonds_in_HSE06_Å": {"Zr–Se": [2.69]}, "band_gap_eV": {"HSE06": 1.21, "screened hybrid": 1.82, "r²SCAN+rVV10": 0.84, "rev-vdW-DF2": 0.46, "r²SCAN+rVV10 with spin–orbit coupling": 0.69, "G₀W₀ from r²SCAN, on HSE06's structure": 1.74}, "valence_band_from_the_vacuum_eV": {"HSE06": -6.18, "screened hybrid": -6.5, "r²SCAN+rVV10": -5.99, "rev-vdW-DF2": -5.76, "r²SCAN+rVV10 with spin–orbit coupling": -5.83}, "static_screening_length_in_r²SCAN+rVV10_Å": 169.1, "carriers_trapped_by_the_perfect_sheet": {"about": "In the same cells and methods, the sheet with no defect was searched for a pair of holes or of electrons that traps itself, from joined atoms and broken bonds, and in HSE06 for a single carrier, from a few distortions. A positive depth means that they are lower trapped than in the band, and a negative one that the state is metastable. No barrier to trapping was calculated, and none of this was checked against a measurement.", "states": [{"carriers": "two holes", "structure_in_HSE06": "Of the host's atoms, these have drawn together: Se–Se from 3.79 to 2.39 Å. Of the host's atoms, these have drawn apart: Se–Zr from 2.69 to 3.69 Å (×2). The sheet bends by 0.3 Å across the cell.", "transition": "(+2/0)", "above_the_valence_band_eV": {"HSE06": -0.48, "screened hybrid": -0.25, "r²SCAN+rVV10": -0.73}}]}, "formation_energy_eV_per_formula_unit": {"HSE06": -4.71, "r²SCAN+rVV10": -4.49, "rev-vdW-DF2": -3.9}}, "formation_energy_when_neutral_eV": {"caution": "Some of these results are doubtful; see the notes after them.", "from solid In (I4/mmm)": {"HSE06": 0.21, "r²SCAN+rVV10": 0.16, "rev-vdW-DF2": -0.08}, "notes_on_the_results": {"caution": ["A carrier spreads over the cell, so this value depends on the cell's size. In r²SCAN+rVV10 it moves by +0.07 eV from Γ to the zone's boundary."]}}, "energy_released_as_the_free_neutral_atom_joins_the_sheet_eV": {"HSE06": 2.1, "r²SCAN+rVV10": 2.48, "rev-vdW-DF2": 2.5}, "charge_with_the_Fermi_level_at_mid_gap": {"HSE06": "+1", "screened hybrid": "+1", "r²SCAN+rVV10": "+1", "rev-vdW-DF2": "+1"}, "charges_stable_within_the_gap": {"HSE06": [1, 0], "screened hybrid": [1, 0]}, "charge_transition_levels": [{"transition": "(+1/0)", "caution": "Some of these results are doubtful; see the notes after them.", "from_the_vacuum_eV": {"HSE06": -5.18, "screened hybrid": -5.22, "r²SCAN+rVV10": -5.32, "rev-vdW-DF2": -5.47, "r²SCAN+rVV10 with spin–orbit coupling": -5.32}, "above_the_valence_band_eV": {"HSE06": 1.0, "screened hybrid": 1.28, "r²SCAN+rVV10": 0.67, "rev-vdW-DF2": 0.29, "r²SCAN+rVV10 with spin–orbit coupling": 0.51}, "below_the_conduction_band_eV": {"HSE06": 0.21, "screened hybrid": 0.54, "r²SCAN+rVV10": 0.18, "rev-vdW-DF2": 0.17, "r²SCAN+rVV10 with spin–orbit coupling": 0.18}, "notes_on_the_results": {"caution": ["A carrier spreads over the cell, so this is a shallow, band-like level whose depth is mostly set by the cell's size, above all in the screened hybrid. In r²SCAN+rVV10 it moves by +0.06 eV from Γ to the zone's boundary."]}}], "agreement_of_the_methods": "HSE06, r²SCAN+rVV10 and rev-vdW-DF2 disagree on the sign of the formation energy from the elements, and span 0.29 eV, or 138% of the largest. HSE06, screened hybrid, r²SCAN+rVV10 and rev-vdW-DF2 agree on its charge at mid-gap. From the vacuum, the 4 functionals' (+1/0) levels span 0.29 eV, or 24% of HSE06's gap.", "states": [{"charge": 1, "method": "HSE06", "net_spin_μB": 0, "structure": "One In lies 2.14 Å beyond the sheet's outer plane of atoms, in line with a site of Se on the sheet's far side along the normal, with 3 Se at 3.05 Å.", "Bader_charges_e": ["In +0.75"], "one_electron_levels_in_the_gap_eV": {"HSE06": [], "r²SCAN+rVV10 with spin–orbit coupling": []}, "charge_correction_eV": 0.54, "nearest_atoms": ["In 0.00 0.00 3.67", "Se 1.89 1.09 1.54", "Se -0.01 -2.19 1.54", "Se -1.91 1.09 1.54", "Zr 1.91 -1.11 -0.07", "Zr -0.01 2.22 -0.07", "Zr -1.93 -1.11 -0.07"], "next_states_found": [{"higher_by_eV": {"HSE06": 0.01}, "net_spin_μB": 0, "structure": "One In lies 2.19 Å beyond the sheet's outer plane of atoms, in line with a site of Zr along the normal, with 3 Se at 3.08 Å and 1 Zr at 3.90 Å."}]}, {"charge": 0, "method": "HSE06", "net_spin_μB": 1, "structure": "One In lies 2.07 Å beyond the sheet's outer plane of atoms, in line with a site of Se on the sheet's far side along the normal, with 3 Se at 3.00 (×2) and 3.02 Å.", "Bader_charges_e": ["In +0.72"], "electrons_spread_over_the_cell": 1, "one_electron_levels_in_the_gap_eV": {"HSE06": [], "r²SCAN+rVV10 with spin–orbit coupling": []}, "nearest_atoms": ["In 0.00 0.00 3.59", "Se 1.89 1.10 1.54", "Se -0.01 -2.19 1.53", "Se -1.91 1.10 1.53", "Zr 1.91 -1.11 -0.08", "Zr -0.01 2.22 -0.07", "Zr -1.93 -1.11 -0.07"], "next_states_found": [{"higher_by_eV": {"HSE06": 0.01}, "net_spin_μB": 1, "structure": "One In lies 2.12 Å beyond the sheet's outer plane of atoms, in line with a site of Zr along the normal, with 3 Se at 3.03 Å and 1 Zr at 3.83 Å."}]}], "lowest_neutral_shapes_of_the_search": [{"method": "r²SCAN+rVV10, roughly, in the small cell", "above_the_lowest_eV": 0.0, "net_spin_μB": 1, "structure": "One In lies 2.00 Å beyond the sheet's outer plane of atoms, in line with a site of Se on the sheet's far side along the normal, with 3 Se at 2.95 and 2.97 (×2) Å."}, {"method": "r²SCAN+rVV10, roughly, in the small cell", "above_the_lowest_eV": 0.01, "net_spin_μB": 1, "structure": "One In lies 2.08 Å beyond the sheet's outer plane of atoms, in line with a site of Zr along the normal, with 3 Se at 2.99 (×2) and 3.00 Å and 1 Zr at 3.77 Å."}], "run_times": ["r²SCAN+rVV10 single point in our DFT code (36 atoms): 15 s on 4 vCPUs (AMD EPYC).", "r²SCAN+rVV10 rough relaxations of the search, up to eight in turn, in our DFT code, 14 runs (37 atoms): 43 to 6,514 s each on 4 vCPUs (AMD EPYC, Intel Xeon).", "relaxations with a learned potential, and not DFT (37 atoms): 8 s on one shared H100.", "relaxations with the learned potential PET-MAD, and not DFT (37 atoms): 100 s on 16 vCPUs (AMD EPYC).", "r²SCAN+rVV10 single point in our DFT code, 4 runs (108 to 109 atoms): 42 to 299 s each on 16 vCPUs (AMD EPYC, Intel Xeon).", "r²SCAN+rVV10 relaxation in our DFT code, 10 runs (109 atoms): 173 to 1,160 s each on 16 vCPUs (AMD EPYC, Intel Xeon).", "HSE06 single point in our DFT code (108 atoms): 16 s on one H200.", "HSE06 relaxation in our DFT code, 4 runs (109 atoms): 18 to 23 s each on one H100.", "HSE06 search for a lower electronic state in our DFT code, 4 runs (109 atoms): 51 to 59 s each on one H100.", "r²SCAN+rVV10 search for a lower electronic state in our DFT code, 4 runs (109 atoms): 242 to 1,563 s each on 16 vCPUs (AMD EPYC, Intel Xeon).", "screened hybrid single point in our DFT code (108 atoms): 32 s on one H200.", "screened hybrid single point with a search for a lower electronic state in our DFT code, 2 runs (109 atoms): 68 to 186 s each on one H100.", "rev-vdW-DF2 single point in our DFT code (108 atoms): 57 s on 16 vCPUs (AMD EPYC).", "rev-vdW-DF2 relaxation with a search for a lower electronic state in our DFT code, 2 runs (109 atoms): 218 to 466 s each on 16 vCPUs (AMD EPYC 9755, Intel Xeon).", "r²SCAN+rVV10 spin–orbit single point in our DFT code (108 atoms): 15 s on one H200.", "r²SCAN+rVV10 spin–orbit single point with a search for a lower electronic state in our DFT code, 2 runs (109 atoms): 27 to 51 s each on one H100."]}